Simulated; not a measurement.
{"formula": "MnS2", "space_group": "C2/m", "property": "magnetic ground state among collinear orders", "method": {"name": "r²SCAN+rVV10", "program": "dft", "known_error": "On insulators without a U in our tests, it told rightly whether a magnet has a net moment or is an antiferromagnet in 124 of 135, missed measured ordered moments by 0.4 μB on average, and gave an order to 9 of 22 that really have none. Its competing phases and elements may have used any of our builds. Put on one zero, their energies agreed within 0.13 meV per atom in nine of ten, but about one magnetic run in fifty ended in another state."}, "notes": ["The moments are spins alone, and a site's is that within a sphere whose radius is about 0.4 of its atom's shortest bond.", "A label such as S2 counts that element's sites, in the structure's order.", "Without a U, the gap in r²SCAN+rVV10 of a compound with moments on an open d shell can be several times too narrow."], "caution": "Some of these results are doubtful; see the notes after them.", "structure": {"cell": {"a": 11.712, "b": 3.341, "c": 5.745, "beta": 99.41}, "sites": [["Mn", "4i", 0.2505, 0, 0.246], ["S", "4i", 0.1334, 0, 0.8766], ["S", "4i", 0.3624, 0, 0.6218]], "relaxed_in": "r²SCAN+rVV10", "starting_structure": "a calculated one from the Materials Project"}, "values": {"magnetic_order": "antiferromagnetic", "kind_of_order_is_decided_in_this_method": true, "net_moment_μB_per_formula_unit": 0.0, "site_moments_μB": {"Mn": [2.92, -2.92], "S2": [0.12, -0.12]}, "list_of_orders_from_another_structure_or_filling": [{"order": "parallel spins", "energy_meV_per_magnetic_atom": 0}, {"order": "spins opposed in none of the Mn–Mn pairs at 3.35 Å and all at 6.50 Å", "energy_meV_per_magnetic_atom": 0.2}, {"order": "the ground state's order (spins opposed in 1/3 of the Mn–Mn pairs at 3.35 Å and 5/6 at 6.50 Å)", "energy_meV_per_magnetic_atom": 3.6}, {"order": "spins opposed in 1/3 of the Mn–Mn pairs at 3.35 Å and 1/6 at 6.50 Å", "energy_meV_per_magnetic_atom": 3.9}]}, "ground_state": {"method": "r²SCAN+rVV10", "program": "dft", "energy_above_hull_meV_per_atom": 0}, "notes_on_the_results": {"notes": ["By their coarse meshes of k-points, the list's energies can be several meV off.", "The runs in the list of orders had another structure, spin state or filling of the orbitals than the ground state, so their energies don't measure the coupling of its spins.", "The crystal's structure is within 0.1 Å of space group R-3m.", "The crystal's relaxation began in space group R-3m with 3 atoms in the primitive cell, and didn't keep that symmetry.", "Spins are opposed in all of the Mn–Mn pairs at 3.28 Å and in none at 3.34 Å.", "This is the lowest state found from 13 collinear starts. The list's distances and energies, per Mn, are from rougher runs with fewer k-points, on the structure to which parallel spins first relaxed. With the two compared states relaxed and with the full k-points, this state lies 4.7 meV per Mn below parallel spins. The list leaves out further states, from +23 up.", "Parallel spins gain 56 meV per Mn by a distortion that changes the crystal's symmetry, to which an opposed order led, and the comparison allows for that."]}}